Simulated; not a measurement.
{"formula": "PtHI", "space_group": "Ama2", "property": "relaxed structure and formation energy", "method": {"name": "r²SCAN+rVV10", "program": "our DFT code", "known_error": "On molecular and organic crystals with hydrogen in our tests, none with a Hubbard U, it put 14 formation energies 0.1 eV per atom below their measured enthalpies, and made volumes 5% too small, on average. Its competing phases and elements may have used any of our builds. Put on one zero, their energies agreed within 0.13 meV per atom in nine of ten, but about one magnetic run in fifty ended in another state."}, "notes": ["A learned potential took the relaxation's first steps, and DFT finished it. No distortion of lower symmetry was looked for, except any that an order of spins or orbitals brings, so the crystal may be unstable against one.", "The values with spin–orbit coupling rest on a further run, with no atom moved. All the others leave it out. In our tests on six compounds, our DFT code and VASP differed by 0.01 eV per atom on average in the coupling's effect on the formation energy.", "The hull is built from a list of measured and predicted phases of these elements, in the same method. Most of those were relaxed by a learned potential and then loosely by DFT, which in a few left the potential's cell as it was.", "In our tests the cohesive energies of 22 transition metals missed by 0.4 eV per atom on average, and a compound carries its elements' errors in proportion.", "The formation energy leaves out zero-point energy, which matters with so much hydrogen.", "The formation energy is relative to fcc Pt, H₂ molecules and solid I₂.", "In our tests on compounds of Rh, Ir, Pd, Pt or Au with oxygen or a halogen, the gap in r²SCAN+rVV10 was typically 30 to 50% narrower than HSE06's, which may itself be too wide.", "With spin–orbit coupling a gap in r²SCAN+rVV10 is usually too narrow, so it needn't be nearer the real one than the gap without."], "structure": {"cell": {"a": 3.914, "b": 15.918, "c": 4.11}, "sites": [["Pt", "4b", 0.25, 0.0578, 0], ["H", "4a", 0, 0, 0.2522], ["I", "4b", 0.25, 0.3405, 0.3353]], "relaxed_in": "r²SCAN+rVV10", "before_relaxation": {"source": "a calculated one from the Open Quantum Materials Database", "space_group": "Pm", "cell": {"a": 4.522, "b": 3.956, "c": 8.393, "beta": 104.94}, "sites": [["Pt", "1a", 0, 0, 0], ["Pt", "1b", 0.1166, 0.5, 0.2296], ["H", "2c", 0.2905, 0.25, 0.1127], ["I", "1a", 0.0846, 0, 0.433], ["I", "1b", 0.7626, 0.5, 0.7991]]}}, "values": {"formation_energy_eV_per_atom": -0.082, "energy_above_hull_meV_per_atom": 13, "cohesive_energy_eV_per_atom": 3.39, "band_gap_eV": 1.48, "gap_is_direct": false, "least_direct_gap_eV": 1.66, "density_g_per_cm3": 8.38, "volume_Å3_per_atom": 21.34, "magnetic_order": "none", "formation_energy_with_spin_orbit_eV_per_atom": -0.049, "band_gap_with_spin_orbit_eV": 1.13, "least_direct_gap_with_spin_orbit_eV": 1.41, "dimensions_of_bonding": 1, "is_polar": true, "nearest_neighbours_Å": {"Pt–H": 1.7, "Pt–I": 2.63}, "neighbours": {"Pt": "2 H at 1.70 Å (70° apart), 2 I at 2.63 Å and 2 Pt at 2.69 Å [PtH₂I₂, all to one side, with angles of 70, 94, 96 and 157°; 1 more I at 3.53 Å]", "H": "2 Pt at 1.70 Å (105° apart)", "I": "2 Pt at 2.63 Å (96° apart)"}, "lowest_mixture_of_other_formulas": [{"formula": "Pt7I15", "space_group": "Im-3m", "share_of_atoms": 0.489, "formation_energy_eV_per_atom": -0.19, "structure_is_from": "our own calculations"}, {"formula": "H2", "space_group": "I4/mmm", "share_of_atoms": 0.333, "formation_energy_eV_per_atom": -0.004, "structure_is_from": "the Materials Project"}, {"formula": "Pt", "share_of_atoms": 0.178}], "energy_above_that_mixture_meV_per_atom": 13}, "notes_on_the_results": {"notes": ["The crystal's relaxation began in space group Pm with 6 atoms in the primitive cell, and ended within 0.03 Å of the higher symmetry of space group Ama2.", "Through its 2 H and 2 I, Pt shares corners with 4 Pt (Pt–H/I–Pt 96 to 105°).", "The strongest bonds, judged by their lengths, form chains, and the shortest contact between those is Pt–H at 3.35 Å.", "No other structure of this formula was found to lie lower.", "No moments survive from a start with parallel spins.", "The band gap is indirect, from a point near k = (0, 0.5, 0) to a point near k = (0.4, 0.02, 0.46). The least direct gap lies at a point near k = (0, 0.83, 0). Here k is in the reciprocal axes of the conventional cell."]}, "run_times": {"relaxation_and_ground_state": ["The learned potential PET-MAD, first guess at the structure, which DFT may not use (6 atoms): 17 s on 4 vCPUs (AMD EPYC).", "Our DFT code, r²SCAN+rVV10 single point, 2 runs (6 atoms): 7 s (48 k-points) and 13 s (72 k-points, spin-polarised) on 4 vCPUs (Intel Xeon).", "Our DFT code, r²SCAN+rVV10 relaxation (6 atoms, 72 k-points, 9 steps): 14 s on 4 vCPUs (AMD EPYC).", "Our DFT code, r²SCAN+rVV10 relaxation (6 atoms, 324 k-points, 4 steps): 10 s on 16 vCPUs (AMD EPYC).", "Our DFT code, r²SCAN+rVV10 single point with band energies, 3 runs (6 atoms, 72 k-points): from 11 s (bands at 15 k-points) to 38 s (bands at 122 k-points) on 4 vCPUs (Intel Xeon), summing to 63 s.", "Our DFT code, r²SCAN+rVV10+SOC single point with band energies, 2 runs (6 atoms, 48 k-points): 5 s (bands at 15 k-points) and 40 s (with a search for the band edges over many further k-points) on 16 vCPUs.", "Together these used 22 vCPU-minutes."]}}